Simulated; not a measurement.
{"formula": "SrRhGe2", "space_group": "Cmcm", "property": "electric field gradients and quadrupole couplings", "method": {"name": "r²SCAN", "program": "dft", "known_error": "In our tests on 74 crystals, 83 quadrupole couplings of various elements lay typically 10% from the measured ones, and within 25% four times in five, though small ones can be far off."}, "notes": ["The gradients are for atoms at rest. Vzz is the tensor's principal value of largest size. A coupling is the size of eQVzz/h, for the isotope's tabulated quadrupole moment Q (Stone, IAEA, INDC(NDS)-0833, 2021). A site's number counts its element's sites in the structure's order."], "caution": "Some of these results are doubtful; see the notes after them.", "structure": {"cell": {"a": 4.534, "b": 17.499, "c": 4.26}, "sites": [["Sr", "4c", 0, 0.1056, 0.25], ["Rh", "4c", 0, 0.3181, 0.25], ["Ge", "4c", 0, 0.4578, 0.25], ["Ge", "4c", 0, 0.7524, 0.25]], "relaxed_in": "r²SCAN", "starting_structure": "a calculated one from the Alexandria database"}, "values": {"sites": {"Sr": {"Vzz_1e21_V_per_m2": 1.95, "asymmetry": 0.14, "isotope": "87Sr", "quadrupole_coupling_size_MHz": 14.4, "highest_NQR_line_MHz": 2.39}, "Rh": {"Vzz_1e21_V_per_m2": 3.22, "asymmetry": 0.8}, "Ge1": {"Vzz_1e21_V_per_m2": 8.28, "asymmetry": 0.08, "Vzz_axis": "along c", "isotope": "73Ge", "quadrupole_coupling_size_MHz": 39.2, "highest_NQR_line_MHz": 6.54}, "Ge2": {"Vzz_1e21_V_per_m2": -4.62, "asymmetry": 0.69, "Vzz_axis": "along b", "isotope": "73Ge", "quadrupole_coupling_size_MHz": 21.9, "highest_NQR_line_MHz": 3.51}}}, "ground_state": {"method": "r²SCAN", "program": "dft", "energy_above_hull_meV_per_atom": 49, "magnetic_order": "none"}, "notes_on_the_results": {"notes": ["By Löwdin's projections, Ge1's p orbital along the axis of Vzz holds 0.83 electrons, and the two across it 1.00 each on average; Ge2's p orbital along the axis of Vzz holds 0.99 electrons, and the two across it 0.85 each on average. These counts move charge from anions to cations, so they compare only between sites with like neighbours, and to about 0.03 electron. In our tests an imbalance of under 0.2 electron followed the gradient poorly.", "At Sr and Rh, a coarser mesh of k-points may change the gradient by up to a quarter, or by 0.04 × 10²¹ V/m² where it is small."]}, "run_times": {"this_property": ["r²SCAN single point with electric field gradients, 2 runs (8 atoms): 12 s (1,188 k-points) and 21 s (2,376 k-points) on 16 vCPUs (AMD EPYC).", "r²SCAN single point (8 atoms, 512 k-points): 31 s on 4 vCPUs (AMD EPYC).", "Together these used 11 vCPU-minutes."]}}